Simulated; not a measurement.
{"formula": "Sr3Ag2Si4", "space_group": "C2/m", "property": "optical response and colour of a metal", "method": {"name": "r²SCAN", "program": "dft", "known_error": "In our tests on 21 metals, its reflectance near 633 nm missed the measured one by 4 percentage points in the median, but by 19 to 28 in copper, TiN and AuAl₂, and in an earlier test by 38 in VN."}, "notes": ["The spectrum is that of independent particles, without local fields or spin–orbit coupling. The free electrons' damping isn't calculated, but taken as 0.1 eV. The transitions between bands are smeared by 0.1 eV, and their lifetimes, which would smooth peaks and dips, are left out.", "A reflectance is a flat surface's at normal incidence, and the colour is that of its mirror reflection in daylight. They and ε are means over polarisations. The film is free-standing and has that mean ε, and the sunlight is AM1.5G. The sphere is far smaller than the wavelength, and a value for a range is a mean over photon energy. The dip is the lowest clear local minimum from 390 to 750 nm, and its place is only rough.", "r²SCAN puts the filled d bands of Ag too high, so any transitions from them begin too low, in a true metal by some tenths of an eV.", "The lowest plasmon is taken as the first energy at which ε₁ rises through zero with an ε₂ under 2, or under 5 if that zero is sharp. The strongest peak of energy loss can lie far higher. Over 8 eV ε₁ often grazes zero, so the plasmon can be many eV wide, and another zero could have counted. Its energy hasn't been tested against measurement."], "values": {"unscreened_plasma_energy_of_free_electrons_eV": 3.07, "least_unscreened_plasma_energy_over_polarisations_eV": 1.65, "polarisation_of_plasmon_and_onset": "in the direction in which the crystal conducts best", "lowest_plasmon_eV": 12.55, "interband_onset_eV": null, "reflectance_percent": {"450 nm": 41, "550 nm": 36, "633 nm": 40, "650 nm": 40}, "permittivity_at_633_nm": {"ε1": 5.1, "ε2": 13}, "dip_in_reflectance": {"wavelength_nm": 530, "reflectance_percent": 36}, "interband_ε2": {"0.5 eV": 15, "0.75 eV": 12, "1 eV": 14, "1.25 eV": 11, "1.5 eV": 11, "2 eV": 12, "3 eV": 12, "5 eV": 6.2}, "colour_CIELAB": {"L*": 68, "a*": 5, "b*": -3, "C*": 6}, "sunlight_absorbed_by_an_opaque_piece_percent": 58, "daylight_through_a_10_nm_film_percent": 40, "width_of_hyperbolic_range_eV": 0.23, "absorption_of_a_small_sphere_in_water_um2_per_um3": {"400 to 700 nm": 14, "700 to 1350 nm": 7.4}, "mean_interband_ε2_from_800_to_2500_nm": 12}, "structure": {"cell": {"a": 11.978, "b": 4.182, "c": 8.845, "beta": 97.58}, "sites": [["Sr", "2a", 0, 0, 0], ["Sr", "4i", 0.3341, 0, 0.3322], ["Ag", "4i", 0.389, 0, 0.7225], ["Si", "4i", 0.0507, 0, 0.3976], ["Si", "4i", 0.2787, 0, 0.9441]], "relaxed_in": "r²SCAN", "starting_structure": "a calculated one from the Alexandria database"}, "ground_state": {"method": "r²SCAN", "program": "dft", "energy_above_hull_meV_per_atom": 53, "magnetic_order": "none"}, "notes_on_the_results": {"notes": ["The free electrons' plasma energy is 3.07 eV (4.3 along b, 2.7 at 37° from a and 1.7 at 45° from c). The plasmon is given for light polarised in the direction in which the crystal conducts best. That polarisation's ε₁ first rises through zero at 1.27 eV, but with an ε₂ of 9.4 that is too damped to count as a plasmon. The lowest zero that is sharp, or has little loss, is the plasmon at 12.55 eV.", "Up to 8 eV, the mean ε₂ of the transitions between bands has a local peak of 13 at 2.9 eV. For light polarised in the direction in which the crystal conducts best, the ε₂ of the transitions between bands is already over 1 at 0.3 eV, the lowest energy that is looked at, so no onset is given. A clear window, in which it stays under 1 just above the plasmon, is looked for only where the plasmon lies under 5 eV.", "At 633 nm, by axis, ε is 2.1 + 12i along b, 5.6 + 19i at 21° from c and 7.7 + 5.9i at 28° from a. Depending on the polarisation, the reflectance runs from 29 to 49%, a contrast of 20 points.", "The absorption of a small sphere of it in water has no strong, clear peak between 0.5 and 5 eV, but rises to 81 μm² per μm³ by 5 eV. The sphere's plasmon needs ε₁ near −3.5 and a small ε₂.", "From 0.60 eV to 0.83 eV the crystal is hyperbolic: ε₁ is negative for one polarisation and positive for another, and in both larger in size than ε₂. The loss matters least at 0.65 eV, where ε is −32 + 24i along b and 8.1 + 6.2i at 30° from c. Its lower end is set by the positive ε₁, and just beyond it ε is 6.4 + 6.8i at 29° from c. Its upper end is set by the negative ε₁, and just beyond it ε is −16 + 17i along b."]}, "run_times": {"this_property": ["r²SCAN single point with independent-particle optics (9 atoms, 375 k-points, 120 bands, k·p interpolation between the k-points): 38 s on 16 vCPUs (AMD EPYC)."]}}